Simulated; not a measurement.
{"formula": "CsSbS6", "space_group": "P2_1/c", "property": "band gap under pressure", "method": {"name": "r²SCAN+rVV10, from cells of slightly less and more volume with the shape and atoms relaxed, at 0 K", "program": "dft", "known_error": "In our tests of r²SCAN on nine mostly stiff crystals without moments, the gap's dE/d ln V was on average 1.0 eV from the measured one and its dE/dP 7 meV per GPa, though a soft crystal's error per GPa can be many times that."}, "notes": ["The slopes leave out spin–orbit coupling, which can change them.", "The remaining notes are on the crystal's structure and ground state.", "The gap in r²SCAN+rVV10 is typically 20 to 30% too narrow, by our tests."], "caution": "Some of these results are doubtful; see the notes after them.", "values": {"gap_slope_with_pressure_meV_per_GPa": -186, "gap_slope_with_log_volume_eV": 2.73, "least_direct_gap_slope_with_log_volume_eV": null, "hydrostatic_bulk_modulus_GPa": 14.7}, "structure": {"cell": {"a": 5.891, "b": 14.326, "c": 11.452, "beta": 109.07}, "sites": [["Cs", "4e", 0.2333, 0.0899, 0.3132], ["Sb", "4e", 0.4144, 0.0964, 0.8847], ["S", "4e", 0.0832, 0.1906, 0.572], ["S", "4e", 0.16, 0.615, 0.6191], ["S", "4e", 0.2268, 0.7269, 0.7381], ["S", "4e", 0.2576, 0.681, 0.9145], ["S", "4e", 0.2465, 0.0654, 0.6348], ["S", "4e", 0.3796, 0.5706, 0.3756]], "relaxed_in": "r²SCAN+rVV10", "starting_structure": "a calculated one from the Materials Project"}, "ground_state": {"method": "r²SCAN+rVV10", "program": "dft", "energy_above_hull_meV_per_atom": 0, "band_gap_eV": 1.8, "band_gap_with_spin_orbit_eV": 1.79, "magnetic_order": "none"}, "notes_on_the_results": {"notes": ["With 2% less and more volume (steps of 0.02 in ln V), and the shape and atoms relaxed, the pressure changes by +0.31 and −0.27 GPa, which is a bulk modulus of 14.7 GPa. Each 1% of volume changes a by 0.35%, b by 0.44% and c by 0.14%, and the angles too.", "The r²SCAN+rVV10 gap changes by −57 meV when squeezed and by +52 meV when stretched, so dE/d ln V is 2.73 eV and dE/dP is −186.3 meV per GPa.", "The least direct gap changes by −57 meV when squeezed and by +21 meV when stretched. Those make no single slope. The squeezed side alone gives a dE/d ln V of 2.87 eV and the stretched side 1.07, and neither counts as a result."]}, "run_times": {"this_property": ["r²SCAN+rVV10 relaxation in a fixed cell, 9 runs (32 atoms, 48 k-points): from 40 s (4 steps) to 88 s (9 steps) on 16 vCPUs (AMD EPYC), summing to 8.6 min.", "r²SCAN+rVV10 single point with band energies, 3 runs (32 atoms, 12 k-points, bands at 34 k-points): 23 to 24 s each on 16 vCPUs (AMD EPYC), summing to 71 s.", "Together these used 2.6 vCPU-hours."]}}